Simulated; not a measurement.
{"material": "amorphous Ta₂O₅", "defect": "interstitial C", "method": "These results are calculated by density functional theory, in the hybrid HSE06 unless a key names another functional. The film is modelled by 6 periodic cells, with no surface, which were chosen from 8 for a low energy and a wide gap. First the learned potential PET-MAD-S 1.6 quenched them from the melt at about 70 K/ps, with springs to keep hot anions from pairing. r²SCAN then aged each by keeping whichever of over 100 local disturbances lowered it, and r²SCAN+rVV10 relaxed it to zero stress. Plain r²SCAN then relaxed its atoms once more. Each site is a random hollow of a cell. The film only relaxes about the defect, and isn't melted or annealed with it, so an impurity that was there during growth may be bonded otherwise. The search can move the defect by a bond or more, and to another place at each charge. Our plane-wave PAW DFT code relaxed each charge at fixed volume and spin, first in r²SCAN (500 eV) from distorted starts and from the neighbouring charges' structures, and then in HSE06 (450 eV) from the best of those, at Γ. Spin–orbit coupling and zero-point motion are left out. Charged cells have Kumagai and Oba's correction, and vertical levels that of Gake et al., both in our own code, with the film's dielectric constants from perturbation theory in r²SCAN, at Γ in one to three of its cells.", "known_error": "In our tests, mostly on vacancies, H and main-group guests in oxides and nitrides, a site's thermodynamic level in HSE06 moved by 0.05 eV in VASP at the same structures (root mean square), by 0.2 in a cell four times as large, and by 0.2 with 60% more starts, which moved a mean of six sites by 0.1. Most hardly moved, and a few by 1 eV or more. Those starts moved HSE06's vertical levels by 0.4 eV, and formation energies in both HSE06 and r²SCAN by 0.2, apart from two sites in Si₃N₄. Where we compared them, HSE06's gaps of such cells lay from about 1.5 eV under measured ones (SiO₂ and AlN) to about 1 over (Nb₂O₅), so whether a level near an edge is in a real film's gap isn't settled.", "check_against_measurements": "In HSE06, eleven vertical levels in amorphous oxides were 0.9 eV from measured absorption, photoemission and detrapping energies (root mean square), which misses our bar of 0.6, though an absorption also has the attraction that these leave out. The error in a change was 1.2 eV, against 2.1 for predicting none. HSE06's thermodynamic levels in two silicate glasses failed against redox potentials in melts: under 80% of pairs were in order, and changes were worse than predicting none. A melt compensates each charge and these cells don't, and the errors follow the defect's charge, by about 1 eV for each unit.", "definitions": "A level is the Fermi level at which two relaxed charges are equal in energy, whatever barrier lies between them. A vertical level keeps the atoms of its first charge, and has no attraction between electron and hole. Each method's edges are its own highest filled and lowest empty levels of the same cell with nothing added. They can be tail states, and they and the film's own traps can lie on the miscoordinated atoms that a fast quench leaves. U is the level at which a charge gains an electron less that at which it loses one. It is given only at sites where every carrier is on or beside the defect, and the spin on the C changes in both steps with no bond between anions made or broken, so its mean needn't be the difference of the mean levels. A carrier counts as spread if under about half of it lies in a sphere of 15 atoms' volume. So small a cell can't hold a shallow, hydrogen-like state. A state with no unpaired electron is spin-restricted. Each method has its own state of each charge, which is the lowest that it found, except that one with a spread carrier has to be 0.7 eV lower to count, and one with a carrier trapped elsewhere 0.5 eV. Charges that weren't tried can be lower, as the film itself can trap further carriers. A bond is any contact within 0.45 Å of the covalent radii's sum that no third atom bridges at over 80°. Formation energies have the Fermi level at the method's own valence edge, and exchange atoms with graphite. They leave out what the glass itself gained, where undoing the defect shows a gain. If the C held all the change, its formal valence would be the charge. An atom's spin or share is that in its Voronoi cell.", "charges_tried": ["+4", "+3", "+2", "+1", "0", "−1", "−2", "−3", "−4"], "site": "2 of 6", "place_angstrom": [7.63, 9.05, 10.75], "the_host_cells_atoms_by_number_of_bonds_in_r2scan": {"O": {"2": 39, "3": 36}, "Ta": {"5": 3, "6": 19, "7": 7, "8": 1}}, "structure_before_relaxing_made_from_the_r2scan_host": {"lattice_angstrom": [[10.972, 0.326, 0.178], [0.326, 10.692, 0.306], [0.178, 0.302, 11.403]], "positions_angstrom": {"O1": [9.12, 1.11, 5.41], "O2": [6.64, 9.66, 9.04], "O3": [6.94, 6.23, 7.43], "O4": [2.41, 11.3, 6.2], "O5": [-0.69, 6.85, 5.86], "O6": [0.71, 10.57, 8.87], "O7": [4.7, 2.61, 10.35], "O8": [5.0, 7.22, 8.99], "O9": [5.05, 10.96, 4.93], "O10": [4.13, 5.21, 5.41], "O11": [1.78, 2.2, 9.85], "O12": [7.24, 2.14, 0.61], "O13": [6.12, 8.64, 3.87], "O14": [2.3, 6.56, 7.61], "O15": [3.1, 6.68, 10.69], "O16": [1.21, -0.17, 0.06], "O17": [9.2, 5.9, 4.28], "O18": [11.85, 8.94, 10.78], "O19": [10.72, 2.73, 11.84], "O20": [6.11, 3.66, 3.48], "O21": [3.36, 7.73, 4.37], "O22": [10.75, 1.38, 3.61], "O23": [0.74, 7.41, 3.54], "O24": [1.09, 4.45, 0.43], "O25": [10.9, 8.22, 8.24], "O26": [6.83, 5.93, 4.72], "O27": [7.34, 10.65, 6.46], "O28": [9.76, 2.86, 9.66], "O29": [2.49, 4.42, 9.53], "O30": [5.36, 8.13, 11.57], "O31": [5.08, 6.54, 2.51], "O32": [4.83, 9.87, 7.11], "O33": [9.37, 0.71, 1.64], "O34": [8.5, 4.32, 6.14], "O35": [7.92, 8.31, 6.05], "O36": [9.06, 9.84, 4.25], "O37": [0.17, 4.16, 8.31], "O38": [1.68, 2.04, 1.8], "O39": [10.62, 2.53, 6.91], "O40": [9.73, 5.13, 11.0], "O41": [7.64, 4.14, 8.94], "O42": [5.32, 7.67, 6.09], "O43": [-1.21, 10.54, 10.7], "O44": [2.3, 7.06, 1.43], "O45": [9.37, 5.84, 7.84], "O46": [1.03, 5.11, 5.94], "O47": [9.27, 8.24, 10.52], "O48": [0.05, 4.51, 2.79], "O49": [8.17, 2.11, 7.61], "O50": [3.13, 0.96, 8.37], "O51": [4.05, 9.06, 2.14], "O52": [7.53, 6.54, 10.31], "O53": [1.52, 9.93, 2.88], "O54": [2.13, 5.14, 3.78], "O55": [3.35, 3.11, 3.4], "O56": [2.87, 3.1, 7.06], "O57": [10.34, 6.9, 1.13], "O58": [4.72, 1.64, 1.7], "O59": [1.23, 2.74, 4.7], "O60": [5.44, 5.37, 10.97], "O61": [3.26, 9.29, 9.56], "O62": [6.61, 10.23, 1.36], "O63": [3.38, 4.55, 1.39], "O64": [5.05, 10.72, 10.9], "O65": [4.38, 2.5, 5.35], "O66": [4.72, 4.62, 8.47], "O67": [7.19, 1.25, 9.94], "O68": [7.52, 7.62, 1.45], "O69": [7.94, 5.13, 1.75], "O70": [11.21, 10.17, 6.13], "O71": [0.66, 6.06, 9.71], "O72": [6.82, 1.14, 3.43], "O73": [8.72, 3.01, 3.49], "O74": [9.09, 10.19, 8.16], "O75": [5.35, 1.66, 7.69], "Ta76": [2.46, 8.34, 2.86], "Ta77": [4.45, 6.31, 12.17], "Ta78": [7.82, 4.61, 3.48], "Ta79": [5.12, 9.08, 9.89], "Ta80": [0.24, 5.82, 4.24], "Ta81": [0.33, 6.09, 7.58], "Ta82": [2.77, 3.79, 5.21], "Ta83": [5.98, 8.61, 1.94], "Ta84": [0.95, 6.64, -0.04], "Ta85": [8.39, 6.34, 6.15], "Ta86": [1.78, 3.88, 2.24], "Ta87": [0.42, 0.71, 1.55], "Ta88": [5.6, 1.16, 0.05], "Ta89": [11.29, 4.23, 10.46], "Ta90": [8.83, 1.56, -0.27], "Ta91": [9.37, 9.85, 6.15], "Ta92": [8.78, 6.74, 11.74], "Ta93": [8.68, 1.03, 3.46], "Ta94": [0.26, 1.14, 5.36], "Ta95": [10.26, 9.46, 9.58], "Ta96": [5.11, 2.06, 3.51], "Ta97": [3.45, 2.87, 8.94], "Ta98": [7.32, 11.47, 8.37], "Ta99": [3.45, 6.04, 8.92], "Ta100": [6.5, 5.53, 9.11], "Ta101": [6.09, 9.38, 5.7], "Ta102": [3.84, 0.93, 6.44], "Ta103": [4.97, 6.63, 4.59], "Ta104": [2.15, 10.82, 9.91], "Ta105": [9.28, 3.69, 7.79], "C106": [7.63, 9.05, 10.75]}}, "gap_in_hse06_ev": 4.84, "gap_in_r2scan_ev": 3.73, "levels": [{"charges": "+4/+3", "above_valence_edge_in_hse06_ev": 4.24, "below_conduction_edge_in_hse06_ev": 0.6, "above_valence_edge_in_r2scan_ev": 3.33}, {"charges": "+3/+2", "above_valence_edge_in_hse06_ev": 2.08, "below_conduction_edge_in_hse06_ev": 2.77, "above_valence_edge_in_r2scan_ev": 1.27}, {"charges": "+2/+1", "above_valence_edge_in_hse06_ev": 4.16, "below_conduction_edge_in_hse06_ev": 0.68, "above_valence_edge_in_r2scan_ev": 3.28}, {"charges": "+1/0", "above_valence_edge_in_hse06_ev": 3.54, "below_conduction_edge_in_hse06_ev": 1.3, "above_valence_edge_in_r2scan_ev": 2.79, "notes_on_hse06": ["Here neither charge is the lowest anywhere in the gap."]}, {"charges": "0/−1", "above_valence_edge_in_hse06_ev": 4.11, "below_conduction_edge_in_hse06_ev": 0.74, "above_valence_edge_in_r2scan_ev": 3.19, "notes_on_hse06": ["Here neither charge is the lowest anywhere in the gap."]}, {"charges": "−1/−2", "above_valence_edge_in_hse06_ev": 3.76, "below_conduction_edge_in_hse06_ev": 1.08, "above_valence_edge_in_r2scan_ev": 3.08, "notes_on_hse06": ["Here neither charge is the lowest anywhere in the gap."]}, {"charges": "−2/−3", "above_valence_edge_in_hse06_ev": 3.67, "below_conduction_edge_in_hse06_ev": 1.17, "above_valence_edge_in_r2scan_ev": 2.64, "notes_on_hse06": ["Here neither charge is the lowest anywhere in the gap."]}, {"charges": "−3/−4", "above_valence_edge_in_hse06_ev": 2.95, "below_conduction_edge_in_hse06_ev": 1.9, "above_valence_edge_in_r2scan_ev": 2.18}, {"charges": "+4/+2", "above_valence_edge_in_hse06_ev": 3.16, "below_conduction_edge_in_hse06_ev": 1.68, "above_valence_edge_in_r2scan_ev": 2.3}, {"charges": "+2/0", "above_valence_edge_in_hse06_ev": 3.85, "below_conduction_edge_in_hse06_ev": 0.99, "above_valence_edge_in_r2scan_ev": 3.04}, {"charges": "0/−2", "above_valence_edge_in_hse06_ev": 3.94, "below_conduction_edge_in_hse06_ev": 0.91, "above_valence_edge_in_r2scan_ev": 3.14, "notes_on_hse06": ["Here neither charge is the lowest anywhere in the gap."]}, {"charges": "−1/−3", "above_valence_edge_in_hse06_ev": 3.72, "below_conduction_edge_in_hse06_ev": 1.13, "above_valence_edge_in_r2scan_ev": 2.86, "notes_on_hse06": ["Here neither charge is the lowest anywhere in the gap."]}, {"charges": "−2/−4", "above_valence_edge_in_hse06_ev": 3.31, "below_conduction_edge_in_hse06_ev": 1.53, "above_valence_edge_in_r2scan_ev": 2.41}, {"charges": "+2/−4", "above_valence_edge_in_hse06_ev": 3.7, "below_conduction_edge_in_hse06_ev": 1.15, "above_valence_edge_in_r2scan_ev": 2.86}], "vertical_levels": [{"from_charge": "+3", "to_charge": "+4", "above_valence_edge_in_hse06_ev": 1.75, "below_conduction_edge_in_hse06_ev": 3.09}, {"from_charge": "+2", "to_charge": "+3", "above_valence_edge_in_hse06_ev": -0.25, "below_conduction_edge_in_hse06_ev": 5.09, "notes_on_hse06": ["Here it lies within the valence band."]}, {"from_charge": "+1", "to_charge": "+2", "above_valence_edge_in_hse06_ev": 3.16, "below_conduction_edge_in_hse06_ev": 1.68}, {"from_charge": "0", "to_charge": "+1", "above_valence_edge_in_hse06_ev": 1.61, "below_conduction_edge_in_hse06_ev": 3.23}, {"from_charge": "0", "to_charge": "−1", "above_valence_edge_in_hse06_ev": 5.01, "below_conduction_edge_in_hse06_ev": -0.17, "notes_on_hse06": ["Here it lies within the conduction band."]}, {"from_charge": "−1", "to_charge": "0", "above_valence_edge_in_hse06_ev": 2.62, "below_conduction_edge_in_hse06_ev": 2.22}, {"from_charge": "−1", "to_charge": "−2", "above_valence_edge_in_hse06_ev": 4.82, "below_conduction_edge_in_hse06_ev": 0.03}, {"from_charge": "−2", "to_charge": "−1", "above_valence_edge_in_hse06_ev": 2.36, "below_conduction_edge_in_hse06_ev": 2.48}, {"from_charge": "−3", "to_charge": "−2", "above_valence_edge_in_hse06_ev": 1.24, "below_conduction_edge_in_hse06_ev": 3.6}, {"from_charge": "−3", "to_charge": "−4", "above_valence_edge_in_hse06_ev": 3.91, "below_conduction_edge_in_hse06_ev": 0.93}, {"from_charge": "−4", "to_charge": "−3", "above_valence_edge_in_hse06_ev": 2.03, "below_conduction_edge_in_hse06_ev": 2.81}], "u_by_charge_in_hse06_ev": {"+3": -2.17, "+2": 2.08, "+1": -0.62, "0": 0.57, "−1": -0.35, "−2": -0.09, "−3": -0.73}, "states_in_hse06": [{"charge": "+4", "unpaired_electrons": 0, "lowest_of_the_charges_tried_at_fermi_levels": "below 3.16 eV", "formation_energy_in_r2scan_ev": -6.57, "correction_included_in_hse06_ev": 1.32, "bonds_of_the_added_C": "O at 1.24, O at 1.28, O at 1.29 Å", "unpaired_electrons_tried_in_either_method": [0], "starts": {"HSE06": 1, "r²SCAN": 7}, "largest_force_ev_per_angstrom": 0.04, "relaxed_positions_of_atoms_that_moved_over_0.15_angstrom": {"O2": [7.12, 8.71, 9.22], "O4": [2.33, 11.22, 6.39], "O8": [4.85, 7.11, 9.0], "O9": [4.73, 10.42, 5.32], "O10": [4.21, 5.06, 5.35], "O14": [2.31, 6.59, 7.45], "O18": [11.69, 8.94, 10.74], "O20": [6.13, 3.85, 3.34], "O21": [3.4, 7.62, 4.29], "O25": [10.74, 8.22, 8.27], "O32": [5.09, 9.78, 7.73], "O38": [1.58, 2.18, 1.81], "O40": [9.82, 5.26, 10.85], "O44": [2.12, 7.31, 1.39], "O47": [9.0, 8.32, 10.36], "O49": [7.99, 2.3, 7.43], "O50": [3.14, 0.86, 8.49], "O52": [7.58, 6.75, 10.17], "O53": [1.66, 10.1, 2.95], "O56": [2.97, 2.93, 7.01], "O58": [4.82, 1.69, 1.58], "O59": [1.3, 2.6, 4.75], "O60": [5.73, 5.34, 11.02], "O61": [3.2, 9.29, 9.87], "O63": [3.36, 4.78, 1.38], "O64": [5.57, 10.63, 10.42], "O65": [4.3, 2.18, 5.15], "O67": [7.35, 1.3, 9.84], "O68": [7.48, 7.53, 1.31], "O69": [8.2, 5.04, 1.88], "O71": [1.06, 6.2, 9.53], "O72": [6.68, 1.16, 3.57], "O73": [8.67, 2.97, 3.66], "O74": [9.04, 10.36, 8.2], "Ta77": [4.67, 6.36, 12.08], "Ta78": [7.93, 4.62, 3.68], "Ta79": [5.02, 9.08, 9.58], "Ta86": [1.81, 4.02, 2.19], "Ta88": [5.74, 1.09, -0.03], "Ta92": [8.89, 6.55, 11.96], "Ta95": [10.37, 9.64, 9.43], "Ta96": [5.14, 2.3, 3.31], "Ta98": [7.3, 11.67, 8.26], "Ta99": [3.2, 6.02, 8.95], "Ta100": [6.32, 5.46, 9.01], "Ta101": [6.08, 9.2, 5.75], "Ta102": [3.78, 0.8, 6.52], "C106": [7.87, 7.97, 9.87]}}, {"charge": "+3", "unpaired_electrons": 1, "carriers": "on or beside the defect", "formation_energy_in_r2scan_ev": -3.24, "correction_included_in_hse06_ev": 0.78, "bonds_of_the_added_C": "O at 1.30, O at 1.37, O at 1.37 Å", "atoms_with_most_spin": [{"atom": "C106", "spin": 0.61}], "other_minima": [{"uncorrected_energy_over_this_in_hse06_ev": -0.23, "unpaired_electrons": 1, "carriers": "some trapped elsewhere in the film"}], "unpaired_electrons_tried_in_either_method": [1], "starts": {"HSE06": 2, "r²SCAN": 15}, "largest_force_ev_per_angstrom": 0.032, "relaxed_positions_of_atoms_that_moved_over_0.15_angstrom": {"O2": [7.07, 8.84, 9.33], "O4": [2.34, 11.22, 6.38], "O8": [4.87, 7.11, 9.01], "O9": [4.75, 10.43, 5.33], "O10": [4.22, 5.05, 5.34], "O14": [2.35, 6.55, 7.44], "O20": [6.09, 3.88, 3.25], "O21": [3.39, 7.6, 4.3], "O32": [5.08, 9.8, 7.72], "O38": [1.6, 2.17, 1.8], "O40": [9.86, 5.27, 10.83], "O44": [2.11, 7.32, 1.4], "O47": [9.05, 8.32, 10.36], "O49": [8.02, 2.27, 7.47], "O52": [7.59, 6.76, 10.08], "O53": [1.62, 10.09, 2.99], "O56": [2.99, 2.94, 7.03], "O57": [10.31, 7.0, 1.02], "O59": [1.3, 2.6, 4.77], "O60": [5.77, 5.34, 11.04], "O61": [3.23, 9.27, 9.87], "O63": [3.38, 4.77, 1.4], "O64": [5.48, 10.67, 10.48], "O65": [4.31, 2.19, 5.16], "O67": [7.33, 1.26, 9.86], "O69": [8.13, 5.09, 1.69], "O71": [1.09, 6.23, 9.52], "O72": [6.69, 1.21, 3.59], "O74": [9.07, 10.35, 8.17], "Ta77": [4.69, 6.35, 12.08], "Ta79": [5.1, 9.08, 9.59], "Ta86": [1.82, 4.01, 2.18], "Ta88": [5.72, 1.09, -0.03], "Ta95": [10.37, 9.61, 9.41], "Ta96": [5.13, 2.32, 3.31], "Ta98": [7.32, 11.64, 8.28], "Ta99": [3.23, 6.02, 8.96], "Ta100": [6.36, 5.46, 9.02], "Ta101": [6.08, 9.19, 5.76], "Ta102": [3.79, 0.8, 6.52], "C106": [8.0, 7.96, 9.56]}}, {"charge": "+2", "unpaired_electrons": 0, "carriers": "on or beside the defect", "lowest_of_the_charges_tried_at_fermi_levels": "above 3.16 eV and below 3.70 eV", "formation_energy_in_r2scan_ev": -1.97, "correction_included_in_hse06_ev": 0.44, "bonds_of_the_added_C": "O at 1.25, O at 1.27, Ta at 2.18 Å", "unpaired_electrons_tried_in_either_method": [0, 2], "starts": {"HSE06": 1, "r²SCAN": 28}, "largest_force_ev_per_angstrom": 0.022, "relaxed_positions_of_atoms_that_moved_over_0.15_angstrom": {"O3": [6.87, 6.1, 7.27], "O14": [2.16, 6.7, 7.63], "O20": [6.16, 3.49, 3.77], "O25": [10.65, 8.16, 8.34], "O34": [8.37, 4.28, 5.97], "O40": [9.71, 5.08, 11.19], "O45": [9.33, 5.74, 7.65], "O47": [9.0, 8.41, 10.51], "O52": [7.55, 7.11, 9.59], "O57": [10.44, 6.94, 1.29], "O60": [5.75, 5.56, 10.98], "O68": [7.55, 7.49, 1.58], "O69": [7.96, 4.89, 2.15], "O73": [8.79, 2.8, 3.61], "Ta78": [7.86, 4.33, 3.96], "Ta92": [8.96, 6.41, 12.4], "Ta93": [8.67, 0.87, 3.45], "Ta100": [6.42, 5.55, 8.96], "C106": [8.32, 7.33, 10.53]}}, {"charge": "+1", "unpaired_electrons": 1, "carriers": "on or beside the defect", "formation_energy_in_r2scan_ev": 1.31, "correction_included_in_hse06_ev": 0.16, "bonds_of_the_added_C": "O at 1.27, O at 1.30, Ta at 2.07 Å", "atoms_with_most_spin": [{"atom": "C106", "spin": 0.27}, {"atom": "Ta92", "spin": 0.26, "from_the_added_atom_angstrom": 2.1, "bonds": "O at 1.89, O at 1.91, O at 1.97, O at 2.03, C at 2.07 Å"}], "other_minima": [{"uncorrected_energy_over_this_in_hse06_ev": 0.4, "unpaired_electrons": 1}], "unpaired_electrons_tried_in_either_method": [1], "starts": {"HSE06": 2, "r²SCAN": 36}, "largest_force_ev_per_angstrom": 0.018, "relaxed_positions_of_atoms_that_moved_over_0.15_angstrom": {"O3": [6.86, 6.09, 7.24], "O14": [2.17, 6.67, 7.63], "O20": [6.14, 3.51, 3.73], "O25": [10.66, 8.17, 8.31], "O34": [8.4, 4.29, 5.95], "O40": [9.73, 5.01, 11.22], "O45": [9.32, 5.76, 7.65], "O47": [9.0, 8.43, 10.49], "O52": [7.58, 7.05, 9.57], "O57": [10.45, 6.97, 1.27], "O60": [5.73, 5.55, 10.97], "O68": [7.57, 7.56, 1.73], "O69": [7.91, 4.9, 2.07], "O73": [8.77, 2.82, 3.59], "Ta78": [7.84, 4.37, 3.86], "Ta92": [8.94, 6.49, 12.36], "Ta100": [6.44, 5.57, 8.96], "C106": [8.34, 7.31, 10.56]}}, {"charge": "0", "unpaired_electrons": 0, "carriers": "on or beside the defect", "formation_energy_in_r2scan_ev": 4.1, "bonds_of_the_added_C": "O at 1.22, Ta at 2.12, Ta at 2.20 Å", "unpaired_electrons_tried_in_either_method": [0, 2], "starts": {"HSE06": 2, "r²SCAN": 42}, "largest_force_ev_per_angstrom": 0.037, "relaxed_positions_of_atoms_that_moved_over_0.15_angstrom": {"O2": [6.45, 9.74, 8.84], "O3": [7.03, 6.35, 7.57], "O20": [6.13, 3.61, 3.7], "O25": [10.71, 8.14, 8.35], "O32": [4.71, 9.88, 6.98], "O40": [9.77, 4.95, 11.12], "O43": [-1.08, 10.57, 10.77], "O47": [8.35, 8.96, 10.28], "O49": [8.08, 2.17, 7.5], "O52": [7.63, 6.34, 10.48], "O69": [7.9, 5.05, 2.06], "Ta78": [7.85, 4.51, 3.82], "Ta92": [8.82, 6.38, 11.99], "C106": [9.16, 8.17, 10.75]}}, {"charge": "−1", "unpaired_electrons": 1, "carriers": "on or beside the defect", "formation_energy_in_r2scan_ev": 7.3, "correction_included_in_hse06_ev": -0.03, "bonds_of_the_added_C": "O at 1.29, Ta at 2.14, Ta at 2.15, Ta at 2.36 Å", "atoms_with_most_spin": [{"atom": "C106", "spin": 0.43}, {"atom": "O47", "spin": 0.17, "from_the_added_atom_angstrom": 1.3, "bonds": "C at 1.29, Ta at 1.99 Å"}, {"atom": "Ta92", "spin": 0.11, "from_the_added_atom_angstrom": 2.1, "bonds": "O at 1.94, O at 1.95, O at 1.98, O at 1.99, O at 2.04, C at 2.15 Å"}], "unpaired_electrons_tried_in_either_method": [1, 3], "starts": {"HSE06": 2, "r²SCAN": 33}, "largest_force_ev_per_angstrom": 0.029, "relaxed_positions_of_atoms_that_moved_over_0.15_angstrom": {"O3": [7.01, 6.45, 7.69], "O5": [-0.98, 7.34, 6.26], "O6": [0.7, 10.71, 8.92], "O14": [2.31, 6.37, 7.66], "O15": [2.82, 6.79, 10.65], "O16": [1.38, -0.05, 0.12], "O17": [9.27, 5.98, 4.52], "O18": [12.0, 9.2, 10.89], "O20": [6.15, 3.58, 3.7], "O25": [11.31, 8.33, 8.42], "O26": [6.78, 6.03, 4.85], "O31": [4.94, 6.6, 2.48], "O34": [8.3, 4.41, 6.13], "O35": [7.74, 8.36, 5.98], "O40": [9.76, 4.95, 11.22], "O46": [0.76, 5.36, 5.92], "O47": [8.89, 8.21, 9.63], "O52": [7.49, 6.26, 10.72], "O57": [10.37, 6.82, 1.44], "O60": [5.05, 5.55, 10.81], "O69": [8.04, 5.09, 2.28], "O71": [0.53, 5.96, 9.7], "O73": [8.73, 2.9, 3.76], "Ta77": [4.17, 6.48, 12.16], "Ta78": [7.83, 4.47, 4.0], "Ta84": [0.6, 6.79, -0.16], "Ta85": [8.3, 6.51, 6.29], "Ta91": [9.44, 9.72, 6.21], "Ta92": [8.83, 6.42, 12.11], "Ta100": [6.5, 5.58, 9.29], "C106": [9.55, 7.86, 10.69]}}, {"charge": "−2", "unpaired_electrons": 0, "carriers": "on or beside the defect", "formation_energy_in_r2scan_ev": 10.38, "correction_included_in_hse06_ev": 0.12, "bonds_of_the_added_C": "O at 1.41, Ta at 2.04, Ta at 2.10, Ta at 2.21 Å", "other_minima": [{"uncorrected_energy_over_this_in_hse06_ev": 0.16, "unpaired_electrons": 0}, {"uncorrected_energy_over_this_in_hse06_ev": 0.4, "unpaired_electrons": 0}], "unpaired_electrons_tried_in_either_method": [0, 2], "starts": {"HSE06": 3, "r²SCAN": 36}, "largest_force_ev_per_angstrom": 0.051, "relaxed_positions_of_atoms_that_moved_over_0.15_angstrom": {"O3": [6.97, 6.42, 7.63], "O5": [-1.07, 7.44, 6.34], "O6": [0.71, 10.73, 8.92], "O14": [2.29, 6.29, 7.62], "O15": [2.89, 6.77, 10.68], "O16": [1.38, -0.06, 0.13], "O17": [9.27, 6.03, 4.49], "O18": [12.04, 9.2, 10.87], "O20": [6.15, 3.6, 3.62], "O25": [11.65, 8.5, 8.29], "O34": [8.25, 4.36, 6.03], "O35": [7.7, 8.36, 5.91], "O40": [9.75, 5.01, 11.18], "O45": [9.43, 5.7, 7.58], "O46": [0.66, 5.49, 5.96], "O47": [9.56, 7.6, 9.17], "O52": [7.53, 6.42, 10.58], "O57": [10.36, 6.92, 1.46], "O59": [1.22, 2.83, 4.87], "O60": [5.19, 5.5, 10.91], "O69": [8.07, 5.16, 2.19], "Ta77": [4.22, 6.43, 12.17], "Ta78": [7.86, 4.51, 3.89], "Ta81": [0.21, 6.38, 7.72], "Ta84": [0.63, 6.78, -0.15], "Ta85": [8.26, 6.49, 6.24], "Ta92": [8.87, 6.59, 12.01], "Ta95": [10.44, 9.42, 9.52], "Ta100": [6.49, 5.61, 9.27], "C106": [9.8, 7.78, 10.54]}}, {"charge": "−3", "unpaired_electrons": 1, "carriers": "on or beside the defect", "formation_energy_in_r2scan_ev": 13.02, "correction_included_in_hse06_ev": 0.03, "bonds_of_the_added_C": "Ta at 2.09, Ta at 2.13, Ta at 2.23 Å", "atoms_with_most_spin": [{"atom": "C106", "spin": 0.69}], "unpaired_electrons_tried_in_either_method": [1], "starts": {"HSE06": 1, "r²SCAN": 39}, "largest_force_ev_per_angstrom": 0.027, "relaxed_positions_of_atoms_that_moved_over_0.15_angstrom": {"O1": [9.16, 0.97, 5.29], "O2": [5.52, 10.65, 8.49], "O3": [7.27, 6.56, 7.63], "O4": [2.2, 11.48, 6.42], "O5": [-0.89, 7.36, 5.6], "O6": [0.43, 9.9, 8.93], "O7": [4.67, 2.94, 10.43], "O8": [5.41, 7.52, 9.03], "O9": [5.16, 10.8, 4.23], "O11": [1.99, 3.26, 9.89], "O13": [6.0, 8.46, 3.83], "O14": [1.95, 7.46, 7.89], "O15": [3.18, 6.51, 10.59], "O16": [1.2, 0.1, -0.28], "O17": [9.31, 5.81, 4.45], "O18": [12.42, 8.84, 11.17], "O20": [6.16, 3.56, 3.83], "O22": [10.88, 1.3, 3.5], "O25": [10.32, 7.82, 8.4], "O26": [6.84, 6.09, 4.78], "O27": [6.9, 10.86, 6.41], "O29": [2.53, 5.23, 8.25], "O32": [4.32, 10.07, 6.48], "O34": [8.12, 4.26, 6.01], "O35": [7.73, 8.51, 5.89], "O36": [9.16, 9.79, 4.03], "O37": [-0.05, 4.16, 8.4], "O39": [10.44, 2.64, 6.76], "O40": [9.7, 5.13, 11.33], "O41": [7.7, 4.38, 8.9], "O42": [5.18, 7.74, 6.1], "O43": [-1.35, 10.44, 10.63], "O44": [2.3, 6.84, 1.47], "O45": [9.65, 5.69, 7.19], "O46": [1.08, 5.4, 6.01], "O47": [9.98, 7.99, 10.97], "O49": [8.0, 2.1, 7.61], "O50": [2.57, 0.73, 8.61], "O52": [7.82, 6.68, 10.53], "O53": [1.36, 9.74, 2.41], "O56": [2.66, 3.07, 7.08], "O57": [10.35, 6.8, 1.64], "O58": [4.8, 1.81, 1.66], "O60": [5.72, 5.51, 11.16], "O61": [3.52, 8.91, 9.41], "O64": [5.0, 10.84, 11.01], "O65": [4.19, 2.16, 5.38], "O66": [4.81, 5.15, 8.74], "O69": [7.94, 5.2, 2.19], "O70": [11.4, 10.15, 5.89], "O71": [0.67, 5.9, 9.84], "O72": [6.95, 1.22, 3.33], "O73": [8.89, 2.97, 3.56], "O74": [9.06, 10.11, 7.72], "O75": [4.73, 2.34, 7.97], "Ta76": [2.42, 8.24, 2.77], "Ta78": [7.84, 4.42, 3.95], "Ta79": [5.51, 9.34, 9.93], "Ta81": [0.53, 6.03, 7.81], "Ta84": [0.71, 6.52, 0.11], "Ta85": [8.3, 6.64, 6.07], "Ta87": [0.43, 0.71, 1.4], "Ta88": [5.51, 1.37, -0.07], "Ta89": [11.14, 4.19, 10.5], "Ta90": [8.72, 1.5, -0.36], "Ta91": [9.64, 9.59, 5.85], "Ta92": [8.82, 6.64, 12.23], "Ta95": [9.69, 9.22, 9.57], "Ta97": [3.57, 3.58, 8.86], "Ta98": [7.44, 11.2, 8.26], "Ta99": [3.52, 6.85, 8.8], "Ta100": [6.68, 5.86, 9.33], "Ta101": [5.86, 9.53, 5.52], "Ta102": [3.59, 1.04, 7.02], "Ta104": [1.98, 10.06, 9.89], "Ta105": [9.12, 3.72, 7.64], "C106": [7.57, 9.45, 9.65]}}, {"charge": "−4", "unpaired_electrons": 0, "carriers": "on or beside the defect", "lowest_of_the_charges_tried_at_fermi_levels": "above 3.70 eV", "formation_energy_in_r2scan_ev": 15.19, "correction_included_in_hse06_ev": 0.3, "bonds_of_the_added_C": "Ta at 1.97, Ta at 2.06, Ta at 2.14 Å", "unpaired_electrons_tried_in_either_method": [0], "starts": {"HSE06": 1, "r²SCAN": 32}, "largest_force_ev_per_angstrom": 0.022, "relaxed_positions_of_atoms_that_moved_over_0.15_angstrom": {"O1": [9.18, 0.99, 5.28], "O2": [5.52, 10.68, 8.5], "O3": [7.24, 6.54, 7.61], "O4": [2.2, 11.49, 6.4], "O5": [-0.88, 7.37, 5.61], "O6": [0.44, 9.85, 8.93], "O7": [4.65, 2.95, 10.44], "O8": [5.38, 7.5, 9.02], "O9": [5.16, 10.81, 4.24], "O11": [1.97, 3.26, 9.9], "O13": [6.0, 8.47, 3.82], "O14": [1.92, 7.45, 7.87], "O15": [3.16, 6.51, 10.61], "O16": [1.21, 0.1, -0.27], "O17": [9.3, 5.82, 4.45], "O18": [12.4, 8.85, 11.22], "O20": [6.15, 3.57, 3.82], "O22": [10.87, 1.32, 3.49], "O25": [10.26, 7.79, 8.42], "O26": [6.83, 6.1, 4.79], "O27": [6.92, 10.84, 6.43], "O29": [2.51, 5.23, 8.27], "O32": [4.33, 10.08, 6.49], "O34": [8.11, 4.23, 5.99], "O35": [7.75, 8.51, 5.9], "O36": [9.15, 9.8, 4.04], "O37": [-0.06, 4.17, 8.41], "O39": [10.46, 2.65, 6.75], "O40": [9.69, 5.14, 11.34], "O41": [7.69, 4.39, 8.9], "O42": [5.19, 7.75, 6.1], "O43": [-1.32, 10.47, 10.62], "O44": [2.3, 6.84, 1.49], "O45": [9.63, 5.67, 7.17], "O46": [1.07, 5.4, 6.01], "O47": [9.97, 7.99, 10.99], "O49": [8.02, 2.09, 7.62], "O50": [2.56, 0.73, 8.61], "O52": [7.8, 6.67, 10.54], "O53": [1.36, 9.75, 2.43], "O56": [2.65, 3.08, 7.08], "O57": [10.34, 6.8, 1.66], "O58": [4.79, 1.81, 1.67], "O60": [5.7, 5.51, 11.16], "O61": [3.46, 8.88, 9.4], "O64": [5.07, 10.84, 11.01], "O65": [4.19, 2.18, 5.39], "O66": [4.79, 5.16, 8.75], "O67": [7.13, 1.41, 9.91], "O69": [7.93, 5.21, 2.2], "O70": [11.41, 10.16, 5.86], "O71": [0.66, 5.91, 9.85], "O72": [6.95, 1.23, 3.36], "O73": [8.88, 2.98, 3.53], "O74": [9.13, 10.16, 7.71], "O75": [4.71, 2.36, 7.97], "Ta78": [7.84, 4.42, 3.95], "Ta79": [5.62, 9.31, 9.89], "Ta81": [0.49, 6.04, 7.82], "Ta83": [5.92, 8.74, 1.89], "Ta84": [0.69, 6.52, 0.12], "Ta85": [8.3, 6.65, 6.07], "Ta87": [0.43, 0.72, 1.38], "Ta88": [5.51, 1.37, -0.07], "Ta89": [11.12, 4.2, 10.5], "Ta90": [8.7, 1.51, -0.36], "Ta91": [9.65, 9.6, 5.87], "Ta92": [8.81, 6.65, 12.24], "Ta95": [9.61, 9.22, 9.58], "Ta97": [3.56, 3.59, 8.88], "Ta98": [7.45, 11.15, 8.31], "Ta99": [3.49, 6.87, 8.81], "Ta100": [6.67, 5.85, 9.32], "Ta101": [5.86, 9.54, 5.53], "Ta102": [3.58, 1.05, 7.04], "Ta104": [1.97, 10.04, 9.89], "Ta105": [9.1, 3.69, 7.64], "C106": [7.56, 9.45, 9.61]}}]}